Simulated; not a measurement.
{"formula": "ZrBr2Cl2", "space_group": "P2/c", "property": "band gap", "method": {"name": "HSE06, without phonons or spin–orbit coupling, but for the values that name the coupling", "program": "dft"}, "structure": {"cell": {"a": 6.32, "b": 7.918, "c": 6.214, "beta": 104.38}, "sites": [["Zr", "2e", 0, 0.1555, 0.25], ["Br", "4g", 0.2635, 0.3573, 0.4759], ["Cl", "4g", 0.2255, 0.0998, 0.9794]], "relaxed_in": "r²SCAN+rVV10", "starting_structure": "a calculated one, made by putting other elements into a structure from the Materials Project or the Crystallography Open Database and relaxing it with the learned potential PET-OMat"}, "values": {"band_gap_eV": 4.04, "gap_type": "direct", "valence_top_at": "Γ", "conduction_bottom_at": "Γ", "least_direct_gap_eV": 4.04, "band_gap_with_spin_orbit_eV": 4.0}, "ground_state": {"method": "r²SCAN+rVV10", "program": "dft", "energy_above_hull_meV_per_atom": 0, "band_gap_eV": 3.3, "magnetic_order": "none"}, "notes_on_the_results": {"notes": ["The gap with spin–orbit coupling is HSE06's, less the 0.04 eV that the coupling takes from the gap in r²SCAN on this structure."], "on_the_method": {"known_error": "In our tests on ten ionic halides to which it gave 4 to 6 eV, HSE06 was 1.1 to 2.6 eV narrower than the measured band gap."}}, "run_times": {"this_property": ["HSE06 single point with band energies (10 atoms, 20 k-points, bands at 11 k-points): 16 s on 16 vCPUs (Intel Xeon).", "r²SCAN single point, 2 runs (10 atoms): 5 s (36 k-points) and 17 s (126 k-points) on 4 vCPUs.", "r²SCAN single point with band energies (10 atoms, 36 k-points, bands at 86 k-points): 4 s on 16 vCPUs (AMD EPYC).", "r²SCAN single point with band energies (10 atoms, 36 k-points, bands at 31 k-points): 21 s on 4 vCPUs (Intel Xeon).", "r²SCAN+SOC single point with band energies (10 atoms, 36 k-points, with a search for the band edges over many further k-points): 7 s on 16 vCPUs (AMD EPYC).", "Together these used 10 vCPU-minutes.", "Of these, the runs added for a study of the band edges with spin–orbit coupling (methods run: r²SCAN, r²SCAN+SOC) used 5.8 vCPU-minutes.", "A calculation may also rest on runs that weren't added for it."]}}